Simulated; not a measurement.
{"formula": "Cu3Ag", "space_group": "C2/m", "property": "orbital make-up of the electronic states", "method": {"name": "r²SCAN, with Löwdin's projections of the states", "program": "our DFT code", "known_error": "In our tests on 61 crystals, our DFT code and VASP agreed within 0.05 eV on a centre and 1 point on a share nine times in ten, but another choice of orbitals often changes a share by 10 to 60% of itself, and typically moves a centre by 0.1 eV, or by 0.3 for an early metal's d and 0.7 for a metal's p."}, "notes": ["Our DFT code projects the states on free atoms' orbitals, made orthogonal by Löwdin's method, and our own script averages over energy, so counts and shares are approximate.", "A shell's centre is the mean energy of the middle 80% of its filled states, over all its element's atoms, and its marks are the means around their 10% and 90% points. Its count includes its share of the bonds, so a formally empty shell has one too.", "Energies are from the Fermi level, and states are counted down to −12 eV. A shell may have gaps between its marks, so its centre is a mean and needn't be a level. Weight in a distant band can pull a mark far out, and the centre too.", "Densities of states are of both spins, and are converged to about 5%, except beside narrow peaks and in dips. Those at the Fermi level are averaged over about 0.1 eV, so beside a steep edge they take in its tail."], "caution": "Some of these results are doubtful; see the notes after them.", "structure": {"cell": {"a": 8.293, "b": 3.735, "c": 7.467, "beta": 116.4}, "sites": [["Cu", "2a", 0, 0, 0], ["Cu", "2c", 0, 0, 0.5], ["Cu", "4i", 0.2457, 0, 0.3848], ["Cu", "4i", 0.4964, 0, 0.7309], ["Ag", "4i", 0.2534, 0, 0.8661]], "relaxed_in": "r²SCAN", "starting_structure": "a calculated one from the Open Quantum Materials Database"}, "values": {"filled_shells": {"Cu 3d": {"electrons_per_atom": 9.8, "centre_eV": -2.8, "lower_mark_eV": -4.3, "upper_mark_eV": -1.8}, "Ag 4d": {"electrons_per_atom": 9.8, "centre_eV": -5.34, "lower_mark_eV": -6.4, "upper_mark_eV": -3.0}}, "states_at_the_fermi_level_per_eV_per_atom": 0.28, "mean_states_per_eV_per_atom_in_ranges_from_the_fermi_level": {"−1.5 to 0 eV": 0.31, "−0.3 to 0 eV": 0.28, "0 to 0.3 eV": 0.27, "0 to 1.5 eV": 0.26}, "shares_at_the_fermi_level_percent": {"Cu 3d": 25, "Ag 4d": 5, "the rest": 71}, "states_at_the_fermi_level_per_eV_per_atom_of_its_element": {"Cu 3d": 0.09, "Ag 4d": 0.052}}, "ground_state": {"method": "r²SCAN", "program": "our DFT code", "energy_above_hull_meV_per_atom": 92, "magnetic_order": "none"}, "notes_on_the_results": {"notes": ["Within 1.5 eV of the Fermi level the density of states, per eV and atom and averaged over about 0.1 eV, is highest (0.44) at the lower end of that range. Within 1.5 eV of the Fermi level it is lowest (0.25) at +1.45 eV.", "The rest of the states lies in shells that aren't named, such as most elements' outer s, or in no orbital, as between the atoms. At the Fermi level it is so large that the named shells are a poor description. Most metals' empty p shells aren't projected on, so their neighbours' counts and shares take in part of that weight.", "The remaining notes are on the crystal's structure and ground state.", "Another structure of this formula, one from OQMD in space group P4/nmm, lies 34 meV per atom below the crystal."]}, "run_times": {"this_property": ["Our DFT code, r²SCAN single point with density of states (8 atoms, 11×11×11 k-mesh, 20×20×20 k-mesh for the density of states): 73 s on 16 vCPUs (AMD EPYC)."]}}